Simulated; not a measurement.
{"formula": "Y3ReO7", "space_group": "C222_1", "property": "band gap", "method": {"name": "HSE06, without phonons or spin–orbit coupling", "program": "dft", "known_error": "In our one test on a magnet of a 4d or 5d metal HSE06's gap was about 2 eV wider than the measured one, and in 44 magnetic insulators of 3d metals it missed by 0.7 eV on average."}, "notes": ["Spin–orbit coupling, which is left out, may change this gap.", "An atomic sphere holds only a third to three quarters of a 4d or 5d ion's spin.", "Coordinates of k are in the reciprocal axes of the conventional cell.", "The remaining notes are on the crystal's structure and ground state.", "The magnetic orders were compared without spin–orbit coupling, which is strong on Re, and can change which is lowest.", "r²SCAN can choose the wrong magnetic order, or give one to a crystal that really has none."], "caution": "Some of these results are doubtful; see the notes after them.", "values": {"band_gap_eV": 1.84, "gap_type": "indirect, but nearly direct", "valence_top_at": "zone-boundary point k = (0, 0, 0.5)", "conduction_bottom_at": "Γ", "least_direct_gap_eV": 1.87, "least_direct_gap_at": "zone-boundary point k = (0, 0, 0.5)", "band_gap_with_spin_orbit_eV": null, "sizes_of_the_largest_moments_within_atomic_spheres_μB": {"Re": 0.88}}, "structure": {"cell": {"a": 7.478, "b": 10.467, "c": 7.395}, "sites": [["Y", "4a", 0.0379, 0, 0], ["Y", "8c", 0.2321, 0.2676, 0.7569], ["Re", "4a", 0.502, 0, 0], ["O", "4b", 0, 0.13, 0.25], ["O", "4b", 0, 0.5727, 0.25], ["O", "4b", 0, 0.8631, 0.25], ["O", "8c", 0.1748, 0.3705, 0.038], ["O", "8c", 0.2029, 0.378, 0.4762]], "relaxed_in": "r²SCAN", "starting_structure": "a calculated one from the Materials Cloud three-dimensional crystals database, as copied in the data set Massive Atomic Diversity"}, "ground_state": {"method": "r²SCAN", "program": "dft", "energy_above_hull_meV_per_atom": 24, "band_gap_eV": 0.58, "band_gap_with_spin_orbit_eV": 0.51, "magnetic_order": "antiferromagnetic"}, "notes_on_the_results": {"notes": ["HSE06 can hold up moments and open a false gap in a compound of a 4d or 5d metal that is really a metal, as many ruthenates and molybdates are.", "HSE06 with spin–orbit coupling isn't set up here for magnets. The change that the coupling makes in r²SCAN would leave a gap of 1.77 eV, but what it does to this partly filled shell there needn't hold in HSE06."]}, "run_times": {"this_property": ["HSE06 single point with band energies (22 atoms, 36 k-points, bands at 4 k-points, spin-polarised): 2.6 min on 16 vCPUs (AMD EPYC)."]}}